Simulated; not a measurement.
{"series": "Al on Ti's site in different crystals", "what_changes": "the host, in order of its band gap", "about": "These values are gathered from the members' own records, and the series may have further members that aren't given here. A pair of members is compared in the methods that have both. The methods disagree on it if two put it in opposite orders, each by more than any stated margin, and it's otherwise too close to tell if one is within that margin. Signs are counted likewise. A percentage is null where the mean size is within the margin. Agreement between methods doesn't show that they're right.", "quantities": [{"quantity": "the donor level, at which it stops being positive, in eV below the conduction-band bottom", "methods_and_checks": ["Each member is one guest atom in a supercell at one k-point, corrected for the cell's size, and usually by a larger cell in r²SCAN, which in narrow gaps has four. With VASP its structures were searched for in PBEsol and relaxed in r²SCAN, with rVV10 where that is named. The hybrids HSE06 and DD-RSH-CAM, in our DFT code, start mainly from those and from each other's, and r²SCAN's levels are set against HSE06's band edges, so the three aren't independent. Spin–orbit coupling is left out. Where an element has several sites, members may be on different ones. A value that isn't settled is left out, and the members' own records have further doubts. On 104 measured levels r²SCAN was 14% of the gap off on average, which passed our mark. It missed on 3d metals on a site and in Ge. On 105 measured levels HSE06 was 13% of the gap off on average, which passed our mark. It missed on 3d metals on a site, on interstitials and in Ge. On 98 measured levels DD-RSH-CAM was 16% of the gap off on average, which passed our mark. It missed on 3d metals on a site, on interstitials, in Ge, on single acceptors, on interstitial hydrogen and on 3d metals. The tests of the method as it's run here weren't blind: the calculation, and our rules for which values count, were refined after results on those cases had been seen, though nothing was fitted to them. In earlier blind tests against measurement, all three passed our mark on hydrogen and missed it on single donors, and r²SCAN passed it on 3d metals and missed it on single acceptors. A level in the gap is never negative, so the tally of signs says nothing here."], "members": [{"member": "PbTiO3 (P4mm)", "note": "None is counted, though there may be one, in r²SCAN. It isn't settled in HSE06 and DD-RSH-CAM."}, {"member": "TiO2 (P4_2/mnm)", "note": "It is (+1/−1) in r²SCAN and HSE06. It rests on an O–O bond that is hardly bound to the guest, if at all, in HSE06.", "r²SCAN": 3.16, "HSE06": 2.88, "DD-RSH-CAM": 3.27}, {"member": "BaTiO3 (P4mm)", "note": "It is (+1/−1) in HSE06 and DD-RSH-CAM. It rests on a trapped carrier's orbital in r²SCAN. The host is probably unstable at 0 K.", "r²SCAN": 2.82, "HSE06": 2.64, "DD-RSH-CAM": 2.99}, {"member": "SrTiO3 (Pm-3m)", "note": "It is (+1/−1) in each method. The host is probably unstable at 0 K.", "r²SCAN": 2.88, "HSE06": 2.71, "DD-RSH-CAM": 3.08}, {"member": "BaTiO3 (R3m)", "note": "It is (+1/−1) in HSE06 and DD-RSH-CAM. It rests on a trapped carrier's orbital in r²SCAN.", "r²SCAN": 3.32, "HSE06": 3.21, "DD-RSH-CAM": 3.55}, {"member": "Pb2ZrTiO6 (R3m)", "note": "It is (+1/−1) in HSE06 and DD-RSH-CAM. It rests on a trapped carrier's orbital in r²SCAN.", "r²SCAN": 3.73, "HSE06": 3.59, "DD-RSH-CAM": 3.78}], "agreement": {"margin": 0.05, "all methods": {"on_each_member's_sign": {"agree": 5, "disagree": 0}, "on_each_pair's_order": {"agree": 10, "disagree": 0}}, "HSE06 against r²SCAN": {"on_each_member's_sign": {"agree": 5, "disagree": 0}, "on_each_pair's_order": {"agree": 10, "disagree": 0}, "mean_difference": -0.176, "mean_absolute_difference_as_percent_of_the_mean_size": 5.5, "mean_absolute_difference_in_changes_between_members_as_percent_of_their_mean_size": 16.8}, "DD-RSH-CAM against r²SCAN": {"on_each_member's_sign": {"agree": 5, "disagree": 0}, "on_each_pair's_order": {"agree": 10, "disagree": 0}, "mean_difference": 0.152, "mean_absolute_difference_as_percent_of_the_mean_size": 4.8, "mean_absolute_difference_in_changes_between_members_as_percent_of_their_mean_size": 19.9}}}, {"quantity": "the acceptor level, at which it turns negative, in eV above the valence-band top", "methods_and_checks": ["Each member is one guest atom in a supercell at one k-point, corrected for the cell's size, and usually by a larger cell in r²SCAN, which in narrow gaps has four. With VASP its structures were searched for in PBEsol and relaxed in r²SCAN, with rVV10 where that is named. The hybrids HSE06 and DD-RSH-CAM, in our DFT code, start mainly from those and from each other's, and r²SCAN's levels are set against HSE06's band edges, so the three aren't independent. Spin–orbit coupling is left out. Where an element has several sites, members may be on different ones. A value that isn't settled is left out, and the members' own records have further doubts. On 104 measured levels r²SCAN was 14% of the gap off on average, which passed our mark. It missed on 3d metals on a site and in Ge. On 105 measured levels HSE06 was 13% of the gap off on average, which passed our mark. It missed on 3d metals on a site, on interstitials and in Ge. On 98 measured levels DD-RSH-CAM was 16% of the gap off on average, which passed our mark. It missed on 3d metals on a site, on interstitials, in Ge, on single acceptors, on interstitial hydrogen and on 3d metals. The tests of the method as it's run here weren't blind: the calculation, and our rules for which values count, were refined after results on those cases had been seen, though nothing was fitted to them. In earlier blind tests against measurement, all three passed our mark on hydrogen and missed it on single donors, and r²SCAN passed it on 3d metals and missed it on single acceptors. A level in the gap is never negative, so the tally of signs says nothing here."], "members": [{"member": "PbTiO3 (P4mm)", "note": "None is counted, though there may be one, in r²SCAN. It isn't settled in HSE06.", "DD-RSH-CAM": 0.42}, {"member": "TiO2 (P4_2/mnm)", "note": "It is (+1/−1) in r²SCAN and HSE06. It rests on an O–O bond that is hardly bound to the guest, if at all, in HSE06.", "r²SCAN": 0.22, "HSE06": 0.54, "DD-RSH-CAM": 0.97}, {"member": "BaTiO3 (P4mm)", "note": "It is (+1/−1) in HSE06 and DD-RSH-CAM. It rests on a trapped carrier's orbital in r²SCAN. The host is probably unstable at 0 K.", "r²SCAN": 0.57, "HSE06": 0.71, "DD-RSH-CAM": 1.33}, {"member": "SrTiO3 (Pm-3m)", "note": "It is (+1/−1) in each method. The host is probably unstable at 0 K.", "r²SCAN": 0.45, "HSE06": 0.62, "DD-RSH-CAM": 1.19}, {"member": "BaTiO3 (R3m)", "note": "It is (+1/−1) in HSE06 and DD-RSH-CAM. It rests on a trapped carrier's orbital in r²SCAN.", "r²SCAN": 0.78, "HSE06": 0.95, "DD-RSH-CAM": 1.64}, {"member": "Pb2ZrTiO6 (R3m)", "note": "It is (+1/−1) in HSE06 and DD-RSH-CAM. It rests on a trapped carrier's orbital in r²SCAN.", "r²SCAN": 0.24, "HSE06": 0.33, "DD-RSH-CAM": 0.64}], "agreement": {"margin": 0.05, "all methods": {"on_each_member's_sign": {"agree": 5, "disagree": 0}, "on_each_pair's_order": {"agree": 9, "disagree": 0, "too_close_to_tell": 1}}, "r²SCAN against DD-RSH-CAM": {"on_each_member's_sign": {"agree": 5, "disagree": 0}, "on_each_pair's_order": {"agree": 9, "disagree": 0, "too_close_to_tell": 1}, "mean_difference": -0.702, "mean_absolute_difference_as_percent_of_the_mean_size": 60.8, "mean_absolute_difference_in_changes_between_members_as_percent_of_their_mean_size": 39.8}, "HSE06 against DD-RSH-CAM": {"on_each_member's_sign": {"agree": 5, "disagree": 0}, "on_each_pair's_order": {"agree": 10, "disagree": 0}, "mean_difference": -0.524, "mean_absolute_difference_as_percent_of_the_mean_size": 45.4, "mean_absolute_difference_in_changes_between_members_as_percent_of_their_mean_size": 40.3}}}, {"quantity": "formation energy from the elements at 0 K, with the Fermi level in mid-gap, in eV", "methods_and_checks": ["The guest comes from its element at 0 K, and any atom that it replaces returns to its own, so no compound limits their chemical potentials. The Fermi level is in the middle of HSE06's gap, and each method has its own lowest charge there. The elements have r²SCAN's structures and magnetic orders in each method, but for weak moments and moves worth under 0.05 eV, and any change that r²SCAN found in a larger supercell is added in each. Unless it's noted otherwise, the r²SCAN and rev-vdW-DF2 values are VASP's, shifted by our DFT code's difference from it on single points in r²SCAN. The HSE06 value comes from the same code and supercells as its levels, with no dispersion forces. The rev-vdW-DF2 value comes from single points in VASP on r²SCAN's structures and spins, at each charge within 0.5 eV of the lowest in r²SCAN. HSE06's and rev-vdW-DF2's formation energies haven't been checked against measurements."], "members": [{"member": "PbTiO3 (P4mm)", "note": "HSE06's value rests on elemental Ti, and a hybrid is poorly suited to a metal with partly filled d bands.", "r²SCAN": 1.61, "HSE06": 1.8, "rev-vdW-DF2": 1.37}, {"member": "TiO2 (P4_2/mnm)", "note": "HSE06's value rests on elemental Ti, and a hybrid is poorly suited to a metal with partly filled d bands.", "r²SCAN": 1.54, "HSE06": 1.78, "rev-vdW-DF2": 1.31}, {"member": "BaTiO3 (P4mm)", "note": "HSE06's value rests on elemental Ti, and a hybrid is poorly suited to a metal with partly filled d bands. The host is probably unstable at 0 K.", "r²SCAN": 2.42, "HSE06": 2.52, "rev-vdW-DF2": 2.15}, {"member": "SrTiO3 (Pm-3m)", "note": "HSE06's value rests on elemental Ti, and a hybrid is poorly suited to a metal with partly filled d bands. The host is probably unstable at 0 K.", "r²SCAN": 1.91, "HSE06": 2.08, "rev-vdW-DF2": 1.67}, {"member": "TiO2 (I4_1/amd)", "note": "HSE06's value rests on elemental Ti, and a hybrid is poorly suited to a metal with partly filled d bands. It was also given starting structures that our other runs suggested, which other members may have lacked.", "r²SCAN": 2.11, "HSE06": 2.39, "rev-vdW-DF2": 1.88}, {"member": "BaTiO3 (R3m)", "note": "HSE06's value rests on elemental Ti, and a hybrid is poorly suited to a metal with partly filled d bands. The shift of VASP's values is 0.23 eV upwards.", "r²SCAN": 2.44, "HSE06": 2.55, "rev-vdW-DF2": 2.15}, {"member": "Pb2ZrTiO6 (R3m)", "note": "HSE06's value rests on elemental Ti, and a hybrid is poorly suited to a metal with partly filled d bands.", "r²SCAN": 1.46, "HSE06": 1.64, "rev-vdW-DF2": 1.18}], "agreement": {"margin": 0.1, "all methods": {"on_each_member's_sign": {"agree": 7, "disagree": 0}, "on_each_pair's_order": {"agree": 18, "disagree": 0, "too_close_to_tell": 3}}, "HSE06 against r²SCAN": {"on_each_member's_sign": {"agree": 7, "disagree": 0}, "on_each_pair's_order": {"agree": 18, "disagree": 0, "too_close_to_tell": 3}, "mean_difference": 0.181, "mean_absolute_difference_as_percent_of_the_mean_size": 9.4, "mean_absolute_difference_in_changes_between_members_as_percent_of_their_mean_size": 15.8}, "rev-vdW-DF2 against r²SCAN": {"on_each_member's_sign": {"agree": 7, "disagree": 0}, "on_each_pair's_order": {"agree": 18, "disagree": 0, "too_close_to_tell": 3}, "mean_difference": -0.254, "mean_absolute_difference_as_percent_of_the_mean_size": 13.2, "mean_absolute_difference_in_changes_between_members_as_percent_of_their_mean_size": 6.0}}}]}